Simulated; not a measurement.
{"formula": "Y3Co2", "space_group": "Cmmm", "property": "relaxed structure and formation energy", "method": {"name": "r²SCAN", "program": "dft", "known_error": "On magnetic metals in our tests, it missed measured formation enthalpies by 0.08 eV per atom and volumes by 2% on average. Its competing phases and elements may have used any of our builds. Put on one zero, their energies agreed within 0.13 meV per atom in nine of ten, but about one magnetic run in fifty ended in another state."}, "notes": ["A learned potential took the relaxation's first steps, and DFT finished it. No distortion of lower symmetry was looked for, except any that an order of spins or orbitals brings, so the crystal may be unstable against one.", "The hull is built from a list of measured and predicted phases of these elements, in the same method. Most of those were relaxed by a learned potential and then loosely by DFT, which in a few left the potential's cell as it was.", "In our tests the cohesive energies of 22 transition metals missed by 0.4 eV per atom on average, and a compound carries its elements' errors in proportion.", "The states at the Fermi level are averaged over about 0.1 eV.", "A label such as Y1 counts that element's sites, in the structure's order.", "The formation energy is relative to hcp Y (ferromagnetic in r²SCAN, unlike the real metal; the moments lower that metal by about 40 meV per Y atom) and ferromagnetic fcc Co (lower in r²SCAN than its usual form).", "r²SCAN puts the magnetic metals Cr, Fe and Co too low in energy beside many of their compounds, so one that has been made can seem unstable, most of all where that element is among its competing phases. In our tests, the formation energies of CoSb, Co₂P, Zr₂Co, HfCo₂, FeGe, FeSi and Cr₃Si lay about 0.1 to 0.2 eV per atom above measured ones, but those of Pt's alloys with Cr or Fe (CrPt₃, FePt, FePt₃ and Fe₃Pt) lay about as far below.", "r²SCAN can give a metal moments that are too large, or that the real one lacks, and can choose the wrong order."], "structure": {"cell": {"a": 3.888, "b": 14.644, "c": 4.122}, "sites": [["Y", "2a", 0, 0, 0], ["Y", "4j", 0, 0.3516, 0.5], ["Co", "4i", 0, 0.2117, 0]], "relaxed_in": "r²SCAN", "before_relaxation": {"source": "a calculated one from the Alexandria database", "space_group": "Cmmm", "cell": {"a": 3.9, "b": 14.491, "c": 4.041}, "sites": [["Y", "2a", 0, 0, 0], ["Y", "4j", 0, 0.3509, 0.5], ["Co", "4i", 0, 0.2076, 0]]}}, "values": {"formation_energy_eV_per_atom": -0.051, "energy_above_hull_meV_per_atom": 42, "cohesive_energy_eV_per_atom": 4.41, "band_gap_eV": 0.0, "states_at_fermi_level_per_eV_per_atom": 0.46, "unenhanced_sommerfeld_coefficient_mJ_per_K2_per_mol_of_atoms": 1.08, "density_g_per_cm3": 5.44, "volume_Å3_per_atom": 23.47, "magnetic_order": "antiferromagnetic", "kind_of_order_is_decided_in_this_method": true, "net_moment_μB_per_formula_unit": 0.0, "dimensions_of_bonding": 3, "is_polar": false, "nearest_neighbours_Å": {"Co–Co": 2.25, "Y–Co": 2.91}, "neighbours": {"Y1": "2 Co at 3.10 Å (180° apart) and 10 Y (8 at 3.57 and 2 at 3.89 Å)", "Y2": "6 Co (2 at 2.91 and 4 at 2.98 Å) and 6 Y (2 at 3.55 and 4 at 3.57 Å)", "Co": "2 Co at 2.25 Å (120° apart) and 7 Y (2 at 2.91, 4 at 2.98 and 1 at 3.10 Å)"}, "lowest_mixture_of_other_formulas": [{"formula": "YCo", "space_group": "R-3m", "share_of_atoms": 0.8, "formation_energy_eV_per_atom": -0.116, "structure_is_from": "the Materials Project"}, {"formula": "Y", "share_of_atoms": 0.2}], "energy_above_that_mixture_meV_per_atom": 42}, "measured": ["Measured on Co2Y3 (Pnnm): density 5.58 g/cm³ (single crystal, X-ray density, X-ray diffraction).", "Measured on Y3Co2 (Pnnm): volume 22.86 Å³/atom (diffraction)."], "notes_on_the_results": {"notes": ["Another structure of this formula, a measured one (COD 2106563) in space group Pnnm, lies 9 meV per atom above the crystal."]}, "run_times": {"relaxation_and_ground_state": ["The learned potential PET-OMat, first guess at the structure, which DFT may not use (5 atoms): 8 s on 4 vCPUs (AMD EPYC).", "r²SCAN single point, 10 runs: from 6 s (5 atoms, 72 k-points, spin-polarised) to 66 s (10 atoms, 200 k-points, spin-polarised, light settings) on 4 vCPUs (Intel Xeon), summing to 3.9 min.", "r²SCAN single point, 9 runs (spin-polarised): from 10 s (10 atoms, 225 k-points, light settings) to 66 s (10 atoms, 240 k-points, light settings) on 16 vCPUs, summing to 5.2 min.", "r²SCAN relaxation, 2 runs (spin-polarised): 17 s (5 atoms, 336 k-points, 6 steps) and 25 s (10 atoms, 192 k-points, 5 steps) on 16 vCPUs (Intel Xeon).", "r²SCAN single point (10 atoms, 240 k-points, spin-polarised, light settings): 32 s on 16 vCPUs (Intel Xeon).", "r²SCAN single point with band energies (10 atoms, 400 k-points, bands at 168 k-points, spin-polarised): 23 s on 16 vCPUs (Intel Xeon).", "Together these used 2.1 vCPU-hours."]}}